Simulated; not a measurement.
{"formula": "Nb3S5", "space_group": "P1", "property": "relaxed structure and formation energy", "method": {"name": "r²SCAN", "program": "dft", "known_error": "On compounds other than oxides and halides in our tests, it missed measured formation enthalpies by 0.06 eV per atom and volumes by 1.6% on average. Its competing phases and elements may have used any of our builds. Put on one zero, their energies agreed within 0.13 meV per atom in nine of ten, but about one magnetic run in fifty ended in another state."}, "notes": ["A learned potential took the relaxation's first steps, and DFT finished it. No distortion of lower symmetry was looked for, except any that an order of spins or orbitals brings, so the crystal may be unstable against one.", "The hull is built from a list of measured and predicted phases of these elements, in the same method. Most of those were relaxed by a learned potential and then loosely by DFT, which in a few left the potential's cell as it was.", "In our tests the cohesive energies of 22 transition metals missed by 0.4 eV per atom on average, and a compound carries its elements' errors in proportion.", "A label such as Nb1 counts that element's sites, in the structure's order.", "The formation energy is relative to bcc Nb and orthorhombic S₈.", "The relaxed crystal is itself among the listed phases, one from the Materials Project."], "caution": "Some of these results are doubtful; see the notes after them.", "structure": {"cell": {"a": 7.903, "b": 8.895, "c": 9.233, "alpha": 93.97, "beta": 94.82, "gamma": 113.5}, "sites": [["Nb", "1a", 0, 0, 0], ["Nb", "1a", 0.0322, 0.8972, 0.5028], ["Nb", "1a", 0.1424, 0.3089, 0.6033], ["Nb", "1a", 0.234, 0.7053, 0.7025], ["Nb", "1a", 0.3404, 0.1043, 0.8012], ["Nb", "1a", 0.4364, 0.5033, 0.895], ["Nb", "1a", 0.5451, 0.9084, 0.002], ["Nb", "1a", 0.5922, 0.3946, 0.5972], ["Nb", "1a", 0.6395, 0.3035, 0.1061], ["Nb", "1a", 0.7407, 0.7069, 0.2005], ["Nb", "1a", 0.84, 0.1035, 0.2998], ["Nb", "1a", 0.9358, 0.5041, 0.4033], ["S", "1a", 0.0061, 0.0543, 0.733], ["S", "1a", 0.0451, 0.9532, 0.2487], ["S", "1a", 0.1079, 0.4531, 0.8308], ["S", "1a", 0.1325, 0.3571, 0.3421], ["S", "1a", 0.2093, 0.8547, 0.9333], ["S", "1a", 0.2298, 0.7527, 0.443], ["S", "1a", 0.3051, 0.2537, 0.0304], ["S", "1a", 0.3254, 0.1427, 0.5353], ["S", "1a", 0.4135, 0.657, 0.1258], ["S", "1a", 0.431, 0.567, 0.6347], ["S", "1a", 0.5103, 0.0508, 0.2306], ["S", "1a", 0.5321, 0.9546, 0.7403], ["S", "1a", 0.6034, 0.453, 0.3316], ["S", "1a", 0.6414, 0.3543, 0.8482], ["S", "1a", 0.7054, 0.8526, 0.4263], ["S", "1a", 0.7324, 0.7477, 0.9322], ["S", "1a", 0.806, 0.2518, 0.5299], ["S", "1a", 0.8384, 0.1701, 0.0402], ["S", "1a", 0.8998, 0.6494, 0.6337], ["S", "1a", 0.934, 0.5557, 0.1444]], "relaxed_in": "r²SCAN", "before_relaxation": {"source": "a calculated one from the Materials Project", "space_group": "P1", "cell": {"a": 7.927, "b": 8.929, "c": 9.266, "alpha": 93.96, "beta": 94.76, "gamma": 113.51}, "sites": [["Nb", "1a", 0, 0, 0], ["Nb", "1a", 0.0325, 0.897, 0.5029], ["Nb", "1a", 0.1433, 0.3092, 0.603], ["Nb", "1a", 0.2345, 0.7058, 0.7024], ["Nb", "1a", 0.3412, 0.1048, 0.8011], ["Nb", "1a", 0.4364, 0.5035, 0.8949], ["Nb", "1a", 0.546, 0.909, 0.0019], ["Nb", "1a", 0.5926, 0.3945, 0.5972], ["Nb", "1a", 0.6399, 0.304, 0.1066], ["Nb", "1a", 0.7413, 0.7072, 0.2003], ["Nb", "1a", 0.8407, 0.1038, 0.2997], ["Nb", "1a", 0.9362, 0.5042, 0.4034], ["S", "1a", 0.0063, 0.0545, 0.7328], ["S", "1a", 0.0462, 0.9534, 0.2486], ["S", "1a", 0.1079, 0.4532, 0.8305], ["S", "1a", 0.1335, 0.3576, 0.3418], ["S", "1a", 0.2099, 0.855, 0.9333], ["S", "1a", 0.2306, 0.7529, 0.4428], ["S", "1a", 0.3053, 0.2542, 0.0306], ["S", "1a", 0.3261, 0.1425, 0.5349], ["S", "1a", 0.4137, 0.6574, 0.1257], ["S", "1a", 0.4318, 0.5675, 0.6344], ["S", "1a", 0.5106, 0.0509, 0.2309], ["S", "1a", 0.5331, 0.9552, 0.74], ["S", "1a", 0.6035, 0.4535, 0.3317], ["S", "1a", 0.6423, 0.3549, 0.8484], ["S", "1a", 0.7055, 0.8526, 0.4262], ["S", "1a", 0.7328, 0.7476, 0.9315], ["S", "1a", 0.8066, 0.2516, 0.5299], ["S", "1a", 0.8394, 0.171, 0.0401], ["S", "1a", 0.9002, 0.6497, 0.634], ["S", "1a", 0.9347, 0.556, 0.1443]]}}, "values": {"formation_energy_eV_per_atom": -1.311, "energy_above_hull_meV_per_atom": 0, "cohesive_energy_eV_per_atom": 5.57, "band_gap_eV": 0.0, "states_at_fermi_level_per_eV_per_atom": 0.09, "unenhanced_sommerfeld_coefficient_mJ_per_K2_per_mol_of_atoms": 0.2, "density_g_per_cm3": 4.95, "volume_Å3_per_atom": 18.42, "magnetic_order": "none", "dimensions_of_bonding": 3, "is_polar": true, "nearest_neighbours_Å": {"Nb–S": 2.37}, "neighbours": {"Nb1 and Nb8": "6 S at 2.37 to 2.57 Å [NbS₆ octahedron, angles 82 to 97°]", "Nb2, Nb4 and Nb9": "6 S at 2.41 to 2.53 Å and 6 Nb at 3.31 to 3.45 Å [NbS₆ trigonal prism]", "Nb3, Nb6, Nb7, Nb10, Nb11 and Nb12": "6 S at 2.45 to 2.53 Å and 7 Nb at 3.24 to 3.45 Å [NbS₆ trigonal prism]", "Nb5": "6 S at 2.46 to 2.52 Å and 8 Nb at 3.25 to 3.39 Å [NbS₆ trigonal prism]", "S1, S5, S7, S13, S17 and S19": "4 Nb at 2.48 to 2.57 Å", "S2, S8, S10, S14, S16 and S18": "4 Nb at 2.37 to 2.53 Å", "S3, S4, S6, S9, S11, S12, S15 and S20": "3 Nb at 2.46 to 2.51 Å"}, "lowest_mixture_of_other_formulas": [{"formula": "Nb5S8", "space_group": "P312", "share_of_atoms": 0.772, "formation_energy_eV_per_atom": -1.313, "structure_is_from": "the Materials Project"}, {"formula": "Nb25S48", "space_group": "Cm", "share_of_atoms": 0.228, "formation_energy_eV_per_atom": -1.236, "structure_is_from": "the Materials Project"}], "energy_above_that_mixture_meV_per_atom": -15}, "notes_on_the_results": {"notes": ["The states at the Fermi level are averaged over about 0.1 eV. Its bands overlap so little that this average may be what gives it most of them, so they and the Sommerfeld coefficient are only rough.", "Through its 6 S, each Nb shares a face with 0 to 1 Nb, edges with 3 to 7 Nb, and corners with 0 to 9 Nb (Nb–S–Nb 133 to 171°).", "No lower state came from starting with parallel or opposed spins.", "It has no gap, as the valence and conduction bands overlap, by at least 0.06 eV.", "Its bands, in r²SCAN, touch or overlap only slightly, and that functional can close a real gap."]}, "run_times": {"relaxation_and_ground_state": ["The learned potential PET-MAD, first guess at the structure, which DFT may not use (32 atoms): 15 s on 4 vCPUs (AMD EPYC).", "r²SCAN single point, 11 runs: from 19 s (32 atoms, 64 k-points, light settings) to 99 s (64 atoms, 30 k-points, spin-polarised, light settings) on 16 vCPUs, summing to 12 min.", "r²SCAN relaxation (32 atoms, 72 k-points, 8 steps): 75 s on 16 vCPUs (AMD EPYC).", "r²SCAN single point with band energies, 3 runs (32 atoms, 96 k-points): from 57 s (bands at 15 k-points) to 2.4 min (bands at 244 k-points) on 16 vCPUs (AMD EPYC), summing to 4.4 min.", "Together these used 4.8 vCPU-hours."]}}